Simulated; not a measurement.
{"formula": "RbCdF3", "space_group": "Pm-3m", "property": "surface energy and band edges", "of": {"face": "(1 0 0)", "terminations": ["CdF2, with RbF at 2.21 Å beneath it as cut", "RbF, with CdF2 at 2.21 Å beneath it as cut"]}, "method": {"name": "r²SCAN on a slab, with HSE06 for the band edges that are marked so", "program": "dft", "known_error": "In our tests on ten faces, ionisation energies were on average 0.4 eV off in HSE06 and 0.8 in r²SCAN, and up to 1.1 and 1.7 too low (MgO), and seven faces' affinities 0.3 and 0.4 eV off on average, and up to 0.9 and 1.2; the surface energy is untested."}, "notes": ["The band edges are the crystal's own, and leave out the face's states in the gap, which either side may hold.", "The cut breaks 20.5 Rb–F (3.12 Å) and 5.1 Cd–F (2.21 Å) bonds per nm², for the two new faces together.", "The slab's two sides differ, so its energy and stress are their means, and any pair of numbers is in the order of the terminations.", "The slab is bare and stoichiometric. A learned potential (PET-OMat) chose its cut and starting positions, from which r²SCAN relaxed it, with its middle held. A reconstruction may have been missed.", "The remaining notes are on the crystal's structure and ground state.", "The gap of a halide in r²SCAN is typically 25 to 35% too narrow, by our tests."], "structure": {"cell": {"a": 4.415}, "sites": [["Rb", "1a", 0, 0, 0], ["Cd", "1b", 0.5, 0.5, 0.5], ["F", "3c", 0, 0.5, 0.5]], "relaxed_in": "r²SCAN", "starting_structure": "a calculated one from the Materials Project", "slab": {"atoms": 30, "thickness_A": 26.5, "surface_cell": {"a": 4.42, "b": 4.42, "gamma": 90.0}}}, "values": {"mean_surface_energy_J_per_m2": 0.44, "ionisation_energy_eV": [6.57, 6.09], "electron_affinity_eV": [2.61, 2.13], "ionisation_energy_hse06_eV": [7.44, 7.07], "electron_affinity_hse06_eV": [2.2, 1.83], "empty_surface_states_below_conduction_bottom_eV": 0.45, "mean_tensile_surface_stress_averaged_over_directions_N_per_m": 0.9, "outer_atoms_move_out_from_slab_middle_A": [{"Cd": -0.02, "F": -0.01}, {"Rb": -0.25, "F": -0.01}]}, "ground_state": {"method": "r²SCAN", "program": "dft", "energy_above_hull_meV_per_atom": 0, "magnetic_order": "none"}, "notes_on_the_results": {"notes": ["Another cut of this face gives 0.54 J/m²."]}, "run_times": {"this_property": ["The learned potential PET-OMat, first guess at the structure, which DFT may not use (5 atoms): 9 s on 4 vCPUs (AMD EPYC).", "The learned potential PET-OMat, screening and relaxations of candidate slabs, 3 runs (at most 128 atoms): from 64 s (1 face) to 4.7 min (7 faces) on 16 vCPUs (AMD EPYC), summing to 7.4 min.", "r²SCAN single point, 13 runs: from 5 s (5 atoms, 150 k-points) to 59 s (35 atoms, 20 k-points, cell with vacuum) on 4 vCPUs (AMD EPYC), summing to 4.9 min.", "r²SCAN single point, 8 runs (cell with vacuum): from 13 s (30 atoms, 15 k-points) to 69 s (90 atoms, 9 k-points) on 16 vCPUs (AMD EPYC), summing to 3.8 min.", "r²SCAN relaxation in a fixed cell (20 atoms, 16 k-points, cell with vacuum, 4 steps): 29 s on 4 vCPUs (AMD EPYC).", "r²SCAN relaxation in a fixed cell, 9 runs (cell with vacuum): from 13 s (25 atoms, 12 k-points, 5 steps) to 77 s (90 atoms, 4 k-points, 7 steps) on 16 vCPUs (AMD EPYC), summing to 5.0 min.", "r²SCAN single point with band energies, 5 runs (cell with vacuum): from 19 s (30 atoms, 25 k-points, bands at 23 k-points) to 1.8 min (90 atoms, 9 k-points, bands at 14 k-points) on 16 vCPUs (AMD EPYC), summing to 4.8 min.", "r²SCAN single point with band energies, 2 runs (5 atoms, bands at 1 k-point): 5 s (5×5×5 k-mesh) and 6 s (54 k-points) on 4 vCPUs (AMD EPYC).", "HSE06 single point, 5 runs: from 6 s (5 atoms, 54 k-points) to 1.9 min (60 atoms, 4 k-points, cell with vacuum) on 16 vCPUs (AMD EPYC), summing to 3.7 min.", "Together these used 7.0 vCPU-hours.", "These runs were for 5 cuts of its faces together."]}}